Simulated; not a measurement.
{"kind": "the pinning of a ferroelectric domain wall by a point defect", "material": "Hf₀.₅Zr₀.₅O₂ (ordered, in planes that alternate along c)", "phase": "the polar orthorhombic phase (Pca2₁), with its long axis a, its polar and spacer layers of oxygen stacked along b, and its polar axis c. Its non-polar parent is taken as the cubic fluorite", "condition": "on its own relaxed lattice", "wall": "180° wall on (100), with the tetragonal pattern kept and the polar layers in register", "domains": "B is A under the operation (−a,b,−c) about a cation's site of the cubic fluorite. The tetragonal pattern is the oxygen columns' alternating shift along a.", "route": "As the wall moves, each oxygen stays within its own tetrahedron of cations.", "defect": "a vacancy of O, neutral", "site": "at (0.25, 0.25, 0.25) of the non-polar parent's cell. The oxygen's site has 4 cation neighbours in A and 4 in B", "method": "Plane-wave PAW DFT at 0 K, with no applied field and no zero-point energy, in our DFT code, whose builds are named with the runs below. The main method is r²SCAN+rVV10, on whose forces the structures were relaxed. The periodic cell has 192 sites and two walls, and is 42 Å long. Its vectors are held at the clean cell's, midway through a step. The defect repeats every 7.1 Å along the wall, one to 51 Å², and every energy is for that area. One wall was put at 6 places, 2.6 Å apart. At each, the defect began on its own site, wherever the switching had carried that, and its diffusion wasn't searched. Deep in a domain the defect lies 10.5 Å or more from either wall. Each time DFT relaxed it, the learned potential PET-MAD then relaxed 11 shaken copies, and DFT tried the lowest other forms that it found, and those from the wall's other places, if any. PET-MAD also relaxed up to 18 starts each time with one nearby oxygen moved by about 1 Å. DFT tried up to three low forms from those, and any like forms from the other places, short of a hop, which lowered none of the structures. A wall's stated distance leaves out any slide or lean of under a fifth of a step. At its lowest place, the host's moves and any empty site count from a clean cell whose wall lies only about there, which can shift them by 0.1 Å or more. A climbing elastic band joins each place to the next. It began on the clean wall's path, and on another too where PET-MAD found a lower one from other orders of the moving rows. The values in r²SCAN, PBEsol, LDA and HSE06 are single points on the main method's structures, stretched to each one's own lattice, which tend to agree better than separate relaxations would. Our DFT code's energies are on a shifted 2×2×1 k-mesh, at a cutoff of 540 eV (510 in HSE06). Its search for lower electronic states was on for each of those points. They began as closed shells, and all of the main method's were also tested with spin.", "numerical_checks": "For 55 cases in AlN, GaN and ZnO, a cell of 1.5 or 2 times the area, with longer columns, changed 54 bindings by 0.012 eV on average (7% of their mean size, and 0.15 eV at most, though some under 0.04 eV rose by half or more), and one by 0.22 eV, or 46% (GaN's N vacancy with a charge of +3, which took another form in the wider cell). But the barrier through the defect, less the clean wall's, fell in 46 of the 47 that have one, on average by about 100% of its mean size, and in nine enough to change its sign. For three defects in PbTiO₃, at 2.25 times the area, those two changes were 27% and 87%. For six at HfO₂'s Pbca wall, at twice the area, they were 7% and 104%, and for a charged vacancy the second changed sign. At another of HfO₂'s (010) walls three bindings fell by 8 to 38%, most for a charged vacancy that had held the wall partway through a step. So barriers, and such bindings, hold only for the cell that is named. Other walls of fluorites, and the niobates, hadn't been compared so. In 16 cases VASP's bindings on the same structures differed by 4% on average. Three times as many shaken copies changed none of 15 defects in AlN, HfO₂ and PbTiO₃ by over 1 meV, but shakes can miss a lower form altogether. Only fluorites can have had such starts, and the method says if they did. ", "series": ["The 180° wall on (100), with the tetragonal pattern kept and the polar layers in register, moving so that each oxygen stays within its own tetrahedron of cations, in Hf₀.₅Zr₀.₅O₂ (ordered, in planes that alternate along c), on its own relaxed lattice, with a defect at (0.25, 0.25, 0.25) of the non-polar parent's cell, in a supercell of 192 sites, changing the defect", "The 180° wall on (100), with the tetragonal pattern kept and the polar layers in register, moving so that each oxygen stays within its own tetrahedron of cations, with a vacancy of O, neutral, at (0.25, 0.25, 0.25) of the non-polar parent's cell, in a supercell of 192 sites, changing the crystal"], "lab_check": "No measured wall energy, barrier or binding energy was found for HfO₂ or ZrO₂, so these values are unchecked. Of the first twelve 180° walls calculated in Hf₀.₅Zr₀.₅O₂, the main method's lowest is the one that is locally Pbca, which is the one that has been imaged (PMC8814215). That is a weak test, since earlier calculations agree. A preprint's line scans find more La at two of HfO₂'s walls than in the domains (arXiv:2603.15041), and our mark, set beforehand, was that La paired with a vacancy binds by over 0.05 eV at more than half of the walls. It does so at four of the six that were calculated, one of them by only 0.07 eV, and the other two give no binding, since the vacancy hops. That too is weak, as it tests only a sign, and our rule for telling a hop was settled after those runs.", "doubts": ["A free wall's step shifts one domain by 0.6 Å against the other. The fixed cell hinders that, which favours places midway through a step.", "Some of these results are doubtful; see the notes after them."], "frame": "The wall lies in the xy plane, with the domain A above it and B below, and a step moves it upwards, so that B grows. From the non-polar parent, A's cations are shifted against its anions towards +x, and B's towards −x, and at a 90° wall both towards +z as well. A row is a line of atoms along x.", "meanings": "The binding energy is how far the lowest of the wall's places lies below the defect deep in the domain that it prefers. It's about zero or negative for a defect that repels the wall. It's counted from the named site, and another may be far lower even in a domain. The highest climb is the largest rise from any place to a later one as the wall passes, where steps beyond those calculated are taken to have the clean barrier.", "binding_energy_eV": {"r²SCAN+rVV10": 0.015, "r²SCAN": 0.008, "PBEsol": 0.002, "LDA": 0.009, "HSE06": 0.005}, "energy_deep_in_B_less_that_deep_in_A_eV": {"r²SCAN+rVV10": -0.038, "r²SCAN": -0.038, "PBEsol": -0.042, "LDA": -0.044, "HSE06": -0.036}, "clean_wall's_barrier_eV": {"r²SCAN+rVV10": 0.281, "r²SCAN": 0.292, "PBEsol": 0.294, "LDA": 0.293, "HSE06": 0.297}, "barrier_of_the_step_through_the_defect_upwards_and_downwards_eV": {"r²SCAN+rVV10": [0.273, 0.24], "r²SCAN": [0.286, 0.254], "PBEsol": [0.284, 0.258], "LDA": [0.277, 0.246], "HSE06": [0.29, 0.259]}, "highest_climb_to_pass_the_defect_upwards_and_downwards_eV": {"r²SCAN+rVV10": [0.337, 0.39], "r²SCAN": [0.347, 0.394], "PBEsol": [0.355, 0.399], "LDA": [0.354, 0.407], "HSE06": [0.348, 0.389]}, "agreement": "Every method puts the defect's binding energy to the wall within 0.02 of zero. The methods agree on the sign of the barrier of the step through the defect, as the mean of its two directions, less the clean wall's, and span 31% of the largest value. The methods agree on the sign of the highest climb to pass the defect, in the harder direction, less the clean wall's barrier, and span 18% of the largest value.", "as_the_wall_passes": {"states": ["defect deep in A", "wall 5.3 Å below the defect", "top of band 1", "wall 2.6 Å below the defect", "top of band 2", "wall 0.0 Å below the defect", "top of band 3", "wall 2.6 Å above the defect", "top of band 4", "wall 5.2 Å above the defect", "top of band 5", "wall 7.9 Å above the defect", "defect deep in B"], "energies_eV": {"r²SCAN+rVV10": [0.0, 0.028, 0.337, 0.042, 0.201, -0.053, 0.22, -0.021, 0.226, -0.039, 0.232, -0.041, -0.038], "r²SCAN": [0.0, 0.025, 0.347, 0.043, 0.219, -0.046, 0.24, -0.014, 0.239, -0.039, 0.243, -0.041, -0.038], "PBEsol": [0.0, 0.028, 0.355, 0.045, 0.234, -0.044, 0.24, -0.018, 0.243, -0.038, 0.247, -0.043, -0.042], "LDA": [0.0, 0.029, 0.354, 0.04, 0.225, -0.053, 0.224, -0.023, 0.238, -0.04, 0.246, -0.044, -0.044], "HSE06": [0.0, 0.023, 0.348, 0.042, 0.23, -0.041, 0.249, -0.011, 0.246, -0.036, 0.249, -0.038, -0.036]}}, "in_r²SCAN+rVV10": {"clean_wall_energy_mJ_per_m2": 250, "single_domain": {"lattice_Å": {"a": 5.251, "b": 5.039, "c": 5.063}, "change_of_polarisation_as_the_wall_passes_by_Berry_phases_µC_per_cm2": 107.8}, "deep_in_A": {"a vacancy of O": {"distances_of_the_nearest_counter_ions_from_the_empty_site_Å": [2.1, 2.13, 2.2, 2.28]}, "furthest_move_of_a_host_atom": "O, by 0.09 Å"}, "deep_in_B": {"a vacancy of O": {"distances_of_the_nearest_counter_ions_from_the_empty_site_Å": [2.09, 2.14, 2.2, 2.28]}, "furthest_move_of_a_host_atom": "O, by 0.07 Å"}, "at_the_lowest_of_the_wall's_places": {"a vacancy of O": {"distances_of_the_nearest_counter_ions_from_the_empty_site_Å": [2.08, 2.09, 2.25, 2.29]}, "furthest_move_of_a_host_atom": "O, by 0.11 Å"}}, "from_the_last_filled_level_to_the_first_empty_one_on_the_k-mesh_deep_in_A_deep_in_B_and_at_the_lowest_place_eV": {"r²SCAN+rVV10": [1.8, 1.82, 1.63], "HSE06": [2.44, 2.45, 2.3], "with_the_walls_and_no_defect": {"r²SCAN+rVV10": 4.38, "HSE06": 5.51}}, "structure_in_r²SCAN+rVV10": {"about": "The atoms within 3.9 Å of the defect at the lowest of the wall's places, in Å from it.", "atoms": ["Zr 1.075 -1.442 -1.044", "Hf -1.367 0.885 -1.310", "Hf -1.100 -1.147 1.597", "Zr 1.471 1.198 1.276", "O -2.414 -0.225 0.247", "O 0.091 -2.418 0.615", "O 2.522 -0.266 0.236", "O 0.008 2.495 0.575", "O 0.177 0.188 2.582", "O -0.159 -0.447 -2.597", "O 0.295 1.955 -1.951", "O 2.534 2.220 -0.353", "O -2.570 2.207 -0.368", "O 2.394 -0.455 -2.401", "O -2.665 -0.450 -2.365", "O 0.242 -3.082 -1.966", "O -2.334 0.197 2.878", "O 2.493 -2.832 -0.368", "O -2.529 -2.819 -0.353", "Zr 1.121 3.569 -1.041"]}, "notes_on_the_results": {"doubts": ["The clean barrier in this cell is 11% below that of the same wall in its narrowest cell, for equal areas."]}, "run_times": ["r²SCAN+rVV10 relaxation of the unit cell in our DFT code, with starts or steps proposed by the learned potential PET-MAD, and its Berry phases (12 atoms): 55 s on 8 vCPUs (AMD EPYC).", "r²SCAN+rVV10 relaxations and elastic bands of a clean wall in our DFT code, with starts or steps proposed by the learned potential PET-MAD and a rough term for long-range fields (96 atoms): 2,003 s on 16 vCPUs (AMD EPYC).", "r²SCAN+rVV10 single points in our DFT code, with a search for lower electronic states, 3 runs (96 to 192 atoms): 882 to 8,664 s each on 16 vCPUs (AMD EPYC, Intel Xeon).", "r²SCAN+rVV10 relaxations and elastic bands of the clean wall in the defect's cell, in our DFT code, with starts or steps proposed by the learned potential PET-MAD (192 atoms): 2,505 s on 32 vCPUs (AMD EPYC).", "r²SCAN+rVV10 relaxations of the defect with the wall at one place, in our DFT code, with starts or steps proposed by the learned potential PET-MAD, 8 runs (191 atoms): 334 to 1,117 s each on 16 vCPUs (AMD EPYC, Intel Xeon).", "r²SCAN+rVV10 relaxations in our DFT code, where the defect's forms at the wall's places differed, from each other's: 7 s on 16 vCPUs (Intel Xeon).", "a search by the learned potential PET-MAD for forms of the defect with one anion moved far, and r²SCAN+rVV10 relaxations in our DFT code of any low ones, 8 runs (191 atoms): 169 to 1,290 s each on 16 vCPUs (AMD EPYC, Intel Xeon).", "r²SCAN+rVV10 elastic bands of one step of the wall, in our DFT code, with starts or steps proposed by the learned potential PET-MAD, 5 runs (191 atoms): 1,640 to 3,572 s each on 16 vCPUs (AMD EPYC, Intel Xeon).", "r²SCAN relaxation of the unit cell in our DFT code, with starts or steps proposed by the learned potential PET-MAD, and its Berry phases (12 atoms): 61 s on 8 vCPUs (AMD EPYC).", "r²SCAN single points in our DFT code, with a search for lower electronic states, 2 runs (191 to 192 atoms): 1,176 to 1,953 s each on 16 vCPUs (AMD EPYC).", "PBEsol relaxation of the unit cell in our DFT code, with starts or steps proposed by the learned potential PET-MAD, and its Berry phases (12 atoms): 62 s on 8 vCPUs (AMD EPYC).", "PBEsol single points in our DFT code, with a search for lower electronic states, 2 runs (191 to 192 atoms): 437 to 1,146 s each on 16 vCPUs (Intel Xeon).", "LDA relaxation of the unit cell in our DFT code, with starts or steps proposed by the learned potential PET-MAD, and its Berry phases (12 atoms): 55 s on 8 vCPUs (AMD EPYC).", "LDA single points in our DFT code, with a search for lower electronic states, 2 runs (191 to 192 atoms): 300 to 680 s each on 16 vCPUs (AMD EPYC).", "HSE06 relaxation of the unit cell in our DFT code, with starts or steps proposed by the learned potential PET-MAD (12 atoms): 60 s on 8 vCPUs (AMD EPYC).", "HSE06 single points in our DFT code, with a search for lower electronic states (192 atoms): 170 s on one H100.", "HSE06 single points in our DFT code, with a search for lower electronic states (191 atoms): 16,094 s on 32 vCPUs (Intel Xeon)."]}